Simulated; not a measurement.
{"formula": "Co(VO)2(PO4)2", "space_group": "P2_1/c", "property": "orbital make-up of the electronic states", "method": {"name": "r²SCAN+U (U = 2.3 eV on Co and 1 eV on V), with Löwdin's projections of the states", "program": "our DFT code", "known_error": "In our tests on eleven compounds of Cr to Ni, VASP's U, which acts on other orbitals than our DFT code's, gave the d states 1 to 9 points more of the valence edge, in one made the lowest empty state another band's, and moved the d states' centre up by up to 0.4 eV and the anion's p down by up to 0.6 in the five where those were compared, while another choice of orbitals often changes a share by 10 to 60% of itself."}, "notes": ["Our DFT code projects the states on free atoms' orbitals, made orthogonal by Löwdin's method, and our own script averages over energy, so counts and shares are approximate.", "A shell's centre is the mean energy of the middle 80% of its filled states, over all its element's atoms, and its marks are the means around their 10% and 90% points. Its count includes its share of the bonds, so a formally empty shell has one too.", "What a shell has below the lowest energy that is counted, as in the 2s bands of N, O and F, is left out, so its count can be short.", "Energies are from the valence-band top, and states are counted down to −12 eV. A shell may have gaps between its marks, so its centre is a mean and needn't be a level. Weight in a distant band can pull a mark far out, and the centre too.", "The U lowers the filled states of the shell that it acts on and raises the empty ones, so these figures depend on its size.", "The shares of the highest filled and the lowest empty state are means over any states that are degenerate with them. Those within 0.3 eV can differ, since a flatter band nearby can outweigh that state.", "The rest of the states lies in shells that aren't named, such as most elements' outer s, or in no orbital, as between the atoms. Most metals' empty p shells aren't projected on, so their neighbours' counts and shares take in part of that weight.", "The remaining notes are on the crystal's structure and ground state.", "In our tests on oxides, the gap in r²SCAN with a U missed measured ones by 0.5 eV on average, and was about as often too wide as too narrow.", "r²SCAN+U can choose the wrong magnetic order, or give one to a crystal that really has none."], "caution": "The crystal's structure or ground state is in some doubt; see the notes after the results.", "values": {"filled_shells": {"Co 3d": {"electrons_per_atom": 7.1, "centre_eV": -3.24, "lower_mark_eV": -6.1, "upper_mark_eV": -1.2}, "V 3d": {"electrons_per_atom": 3.0, "centre_eV": -3.58, "lower_mark_eV": -7.0, "upper_mark_eV": -0.1}, "P 3p": {"electrons_per_atom": 1.0, "centre_eV": -6.46, "lower_mark_eV": -7.7, "upper_mark_eV": -3.4}, "O 2p": {"electrons_per_atom": 5.0, "centre_eV": -4.21, "lower_mark_eV": -7.6, "upper_mark_eV": -1.8}}, "shares_within_0.3_eV_of_the_valence_band_top_percent": {"V 3d": 66, "O 2p": 30, "P 3p": 1, "Co 3d": 1, "the rest": 2}, "shares_within_0.3_eV_of_the_conduction_band_bottom_percent": {"V 3d": 73, "O 2p": 22, "Co 3d": 1, "P 3p": 1, "the rest": 4}, "shares_of_the_highest_filled_state_percent": {"V 3d": 64, "O 2p": 33, "P 3p": 1, "Co 3d": 1, "the rest": 2}, "shares_of_the_lowest_empty_state_percent": {"V 3d": 75, "O 2p": 20, "P 3p": 1, "the rest": 4}}, "structure": {"cell": {"a": 7.289, "b": 7.304, "c": 7.356, "beta": 119.97}, "sites": [["Co", "2a", 0, 0, 0], ["V", "4e", 0.2623, 0.2228, 0.4611], ["P", "4e", 0.252, 0.6234, 0.249], ["O", "4e", 0.0538, 0.7489, 0.1452], ["O", "4e", 0.2274, 0.0027, 0.9058], ["O", "4e", 0.2358, 0.1609, 0.2328], ["O", "4e", 0.2658, 0.5083, 0.0849], ["O", "4e", 0.4406, 0.7512, 0.3601]], "relaxed_in": "r²SCAN+U (U = 2.3 eV on Co and 1 eV on V)", "starting_structure": "a calculated one from the Materials Project"}, "ground_state": {"method": "r²SCAN+U", "program": "our DFT code", "energy_above_hull_meV_per_atom": 0, "magnetic_order": "antiferromagnetic"}, "notes_on_the_results": {"notes": ["The remaining notes are on the crystal's structure and ground state.", "The electrons with a U may settle in several states, and this is the lowest that a search found in this cell."]}, "run_times": {"this_property": ["Our DFT code, r²SCAN+U single point with density of states (60 atoms, 48 k-points, 320-point k-mesh for the density of states, spin-polarised): 12 min on 16 vCPUs (AMD EPYC)."]}}